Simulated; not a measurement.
{"formula": "Y4GaSbS9", "space_group": "Aea2", "property": "elastic stiffness", "method": {"name": "r²SCAN, from the stresses under small strains with the atoms relaxed, at 0 K", "program": "dft", "known_error": "In our tests of r²SCAN on semiconductors and insulators without moments, the bulk modulus was typically 6% from the measured one (167 crystals), and the shear modulus 4%, mostly too high (57)."}, "notes": ["The values leave out spin–orbit coupling.", "The remaining notes are on the crystal's structure and ground state.", "The gap in r²SCAN is typically 20 to 30% too narrow, by our tests."], "caution": "Some of these results are doubtful; see the notes after them.", "structure": {"cell": {"a": 13.515, "b": 13.885, "c": 14.133}, "sites": [["Y", "8b", 0.0992, 0.1713, 0], ["Y", "8b", 0.104, 0.1096, 0.453], ["Y", "8b", 0.1868, 0.1658, 0.7187], ["Y", "8b", 0.1891, 0.3902, 0.4917], ["Ga", "8b", 0.0901, 0.3946, 0.227], ["Sb", "8b", 0.1143, 0.4209, 0.7633], ["S", "4a", 0, 0, 0.0079], ["S", "4a", 0, 0, 0.6344], ["S", "8b", 0.0141, 0.1926, 0.8192], ["S", "8b", 0.0699, 0.2543, 0.5744], ["S", "8b", 0.0817, 0.0943, 0.2567], ["S", "8b", 0.0994, 0.4099, 0.936], ["S", "8b", 0.1881, 0.3005, 0.1321], ["S", "8b", 0.1969, 0.4862, 0.3154], ["S", "8b", 0.2446, 0.232, 0.3872], ["S", "8b", 0.2464, 0.0579, 0.0709]], "relaxed_in": "r²SCAN", "starting_structure": "a measured one from the Crystallography Open Database"}, "values": {"bulk_modulus_GPa": null, "shear_modulus_GPa": null, "young_modulus_GPa": null, "poisson_ratio": null, "elastically_stable": null, "elastic_constants_GPa": null, "density_g_per_cm3": 4.19}, "measured": ["Measured on Y4GaSbS9 (orthorhombic): density 4.269 g/cm³ (X-ray density)."], "ground_state": {"method": "r²SCAN", "program": "dft", "energy_above_hull_meV_per_atom": 0, "magnetic_order": "none"}, "notes_on_the_results": {"notes": ["A strain of about 1% moves atoms by up to 0.31 Å, too far for the stresses to be taken as linear in it, so there are no reliable elastic constants. The crystal is very soft along that motion, or unstable. Atoms of the site S2, counting that element's sites in the structure's order, move furthest, one of them roughly along [110], under the strain ε₂ = +1%, ε₅ = −1.5% (x along a and y in the plane of a and b).", "A linear fit to the stresses all the same gives, in GPa, C₁₁ = 130, C₁₂ = 40.2, C₁₃ = 38.5, C₂₂ = 98.3, C₂₃ = 40.5, C₃₃ = 88.6, C₄₄ = 29.2, C₅₅ = 19.5, C₆₆ = 35.1 (atoms relaxed under strains of about 1%, x along a and y in the plane of a and b). Hill's mean of those gives a bulk modulus of 61.0 GPa and a shear modulus of 29.0 GPa. These numbers may be far off, and don't count as results."]}, "run_times": {"this_property": ["r²SCAN relaxation in a fixed cell for the elastic constants, 6 runs (60 atoms, 16 k-points): from 56 s (6 steps) to 3.5 min (8 steps) on 16 vCPUs, summing to 9.7 min."]}}